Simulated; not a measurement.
{"formula": "C10H20O2", "space_group": "P2_1", "property": "relaxed structure and formation energy", "method": {"name": "r²SCAN+rVV10", "program": "dft", "known_error": "On molecular and organic crystals with hydrogen in our tests, none with a Hubbard U, it put 14 formation energies 0.1 eV per atom below their measured enthalpies, and made volumes 5% too small, on average. Its competing phases and elements may have used any of our builds. Put on one zero, their energies agreed within 0.13 meV per atom in nine of ten, but about one magnetic run in fifty ended in another state."}, "notes": ["The hull is built from a list of measured and predicted phases of these elements, in the same method. Most of those were relaxed by a learned potential and then loosely by DFT, which in a few left the potential's cell as it was.", "The formation energy leaves out zero-point energy, which matters with so much hydrogen.", "The cohesive energy is relative to free atoms, and not to free molecules.", "An organic compound can lie far above the hull and still keep, since its bonds change only over high barriers.", "The groups are judged by their atoms' distances, and leave out bonds to metals.", "A label such as C1 counts that element's sites, in the structure's order.", "The formation energy is relative to graphite, H₂ molecules and O₂ molecules.", "Our list of phases has no other structure of this formula, so none was compared.", "In a crystal of molecules, the gap in r²SCAN+rVV10 was typically 35 to 45% narrower than by G₀W₀ in our tests."], "values": {"formation_energy_eV_per_atom": -0.277, "energy_above_hull_meV_per_atom": 84, "cohesive_energy_eV_per_atom": 4.32, "band_gap_eV": 6.01, "gap_is_direct": false, "least_direct_gap_eV": 6.05, "density_g_per_cm3": 1.17, "volume_Å3_per_atom": 7.65, "magnetic_order": "none", "covalent_groups_of_non_metals_per_formula_unit": {"C10H20O2": 1}, "dimensions_of_bonding": 0, "is_polar": true, "nearest_neighbours_Å": {"H–O": 0.98, "C–H": 1.09}, "neighbours": {"C1 and C3": "3 H at 1.09 Å and 1 C at 1.52 to 1.53 Å", "C2, C7 and C9": "1 H at 1.09 to 1.10 Å and 3 C at 1.52 to 1.55 Å", "C4, C6 and C8": "2 H at 1.09 to 1.10 Å (107 to 108° apart) and 2 C at 1.53 to 1.55 Å (C–C–C 103 to 106°)", "C5": "2 H at 1.09 and 1.10 Å (108° apart), 1 O at 1.42 Å and 1 C at 1.52 Å (O–C–C 112°)", "C10": "1 H at 1.10 Å, 1 O at 1.43 Å and 2 C at 1.52 and 1.53 Å", "H1, H2, H3, H4, H5, H6, H7, H8, H9, H10, H11, H12, H13, H14, H15, H18, H19 and H20": "1 C at 1.09 to 1.10 Å", "H16 and H17": "1 O at 0.98 to 0.99 Å, facing 1 O at 1.68 to 1.71 Å (O–H···O 164 to 166°)", "O1 and O2": "1 H at 0.98 to 0.99 Å and 1 C at 1.42 to 1.43 Å"}, "lowest_mixture_of_other_formulas": [{"formula": "CH4", "space_group": "I-43m", "share_of_atoms": 0.625, "formation_energy_eV_per_atom": -0.258, "structure_is_from": "the Materials Project"}, {"formula": "H2O", "space_group": "R-3", "share_of_atoms": 0.188, "formation_energy_eV_per_atom": -1.067, "structure_is_from": "the Materials Project"}, {"formula": "C", "share_of_atoms": 0.188}], "energy_above_that_mixture_meV_per_atom": 84}, "structure": {"cell": {"a": 9.061, "b": 6.037, "c": 9.828, "beta": 114.44}, "sites": [["C", "2a", 0.0145, 0, 0.1498], ["C", "2a", 0.1856, 0.0778, 0.2447], ["C", "2a", 0.1852, 0.8217, 0.5853], ["C", "2a", 0.1956, 0.3028, 0.3201], ["C", "2a", 0.2454, 0.1521, 0.7506], ["C", "2a", 0.2926, 0.1143, 0.1604], ["C", "2a", 0.3164, 0.9861, 0.6772], ["C", "2a", 0.3716, 0.3804, 0.3656], ["C", "2a", 0.4403, 0.2365, 0.274], ["C", "2a", 0.4673, 0.8741, 0.7943], ["H", "2a", 0.0147, 0.8377, 0.1009], ["H", "2a", 0.0484, 0.6161, 0.9414], ["H", "2a", 0.0578, 0.4859, 0.7852], ["H", "2a", 0.08, 0.9103, 0.5049], ["H", "2a", 0.1108, 0.4172, 0.2381], ["H", "2a", 0.1393, 0.2313, 0.6643], ["H", "2a", 0.1444, 0.7246, 0.6572], ["H", "2a", 0.161, 0.2949, 0.4142], ["H", "2a", 0.2049, 0.0652, 0.8271], ["H", "2a", 0.2264, 0.7068, 0.5225], ["H", "2a", 0.2287, 0.2213, 0.0634], ["H", "2a", 0.2458, 0.9543, 0.3326], ["H", "2a", 0.3247, 0.9611, 0.1197], ["H", "2a", 0.3555, 0.08, 0.6024], ["H", "2a", 0.3761, 0.5567, 0.3413], ["H", "2a", 0.384, 0.6026, 0.8546], ["H", "2a", 0.4333, 0.2714, 0.9263], ["H", "2a", 0.4445, 0.3597, 0.4854], ["H", "2a", 0.4502, 0.5041, 0.1378], ["H", "2a", 0.4771, 0.6121, 0.6525], ["O", "2a", 0.3564, 0.3232, 0.8268], ["O", "2a", 0.4252, 0.749, 0.897]], "relaxed_in": "r²SCAN+rVV10", "before_relaxation": {"source": "a measured one from the Crystallography Open Database", "space_group": "P2_1", "cell": {"a": 9.245, "b": 6.063, "c": 10.246, "beta": 115.42}, "sites": [["C", "2a", 0.018, 0, 0.1507], ["C", "2a", 0.1881, 0.0765, 0.2448], ["C", "2a", 0.1889, 0.8148, 0.5888], ["C", "2a", 0.2006, 0.3012, 0.3167], ["C", "2a", 0.2475, 0.1372, 0.7551], ["C", "2a", 0.2935, 0.1095, 0.1646], ["C", "2a", 0.3179, 0.979, 0.6813], ["C", "2a", 0.3742, 0.3783, 0.3613], ["C", "2a", 0.4402, 0.2326, 0.2741], ["C", "2a", 0.4696, 0.867, 0.7933], ["H", "2a", 0.013, 0.8605, 0.111], ["H", "2a", 0.036, 0.6045, 0.921], ["H", "2a", 0.045, 0.4895, 0.794], ["H", "2a", 0.094, 0.8905, 0.5238], ["H", "2a", 0.127, 0.4015, 0.2477], ["H", "2a", 0.1526, 0.2105, 0.6821], ["H", "2a", 0.153, 0.7195, 0.6432], ["H", "2a", 0.1757, 0.2995, 0.4015], ["H", "2a", 0.2138, 0.0585, 0.8211], ["H", "2a", 0.2271, 0.7195, 0.5354], ["H", "2a", 0.2374, 0.2015, 0.0795], ["H", "2a", 0.239, 0.9645, 0.3196], ["H", "2a", 0.32, 0.9665, 0.1353], ["H", "2a", 0.3534, 0.0685, 0.6183], ["H", "2a", 0.3746, 0.5365, 0.3322], ["H", "2a", 0.394, 0.6235, 0.8604], ["H", "2a", 0.4179, 0.2645, 0.9064], ["H", "2a", 0.4392, 0.3665, 0.469], ["H", "2a", 0.4585, 0.4765, 0.149], ["H", "2a", 0.491, 0.6175, 0.6641], ["O", "2a", 0.3549, 0.309, 0.8315], ["O", "2a", 0.4323, 0.7384, 0.8926]]}}, "measured": ["Measured at 158 K: a = 9.245 Å, b = 6.063 Å, c = 10.246 Å and β = 115.42° (Journal of Organic Chemistry, 2009; COD 4024842). The relaxed volume is 5.6% smaller. In the measured cell, the relaxed fractional coordinates put every atom but H within 0.10 Å of its measured place, and every H within 0.24 Å. A measured place of H is often rough, above all where it was found with X-rays, which hardly see H and put it too near the atom that it is bonded to."], "notes_on_the_results": {"notes": ["DFT reaches this structure both by itself and after a learned potential has taken the relaxation's first steps. No distortion of lower symmetry was looked for, except any that an order of spins or orbitals brings, so the crystal may be unstable against one.", "Its volume ends 6% smaller than in the measured structure from which it began. The calculation leaves out thermal and zero-point expansion.", "The strongest bonds, judged by their lengths, form separate C₁₀H₂₀O₂ groups, and the shortest contact between those is H–O at 1.68 Å. Between atoms other than H it is O–O at 2.65 Å.", "No moments survive from a start with parallel spins.", "The band gap is indirect, from a point near k = (0.5, 0.4, 0) to Γ. The least direct gap lies at Γ. Here k is in the reciprocal axes of the conventional cell."]}, "run_times": {"relaxation_and_ground_state": ["The learned potential PET-MAD, first guess at the structure, which DFT may not use (64 atoms): 51 s on 4 vCPUs (AMD EPYC).", "r²SCAN+rVV10 single point, 2 runs (64 atoms, 24 k-points, spin-polarised): 17 s each on 16 vCPUs (AMD EPYC).", "r²SCAN+rVV10 relaxation, 4 runs (64 atoms): from 18 s (18 k-points, 6 steps) to 28 s (24 k-points, 10 steps) on 16 vCPUs (AMD EPYC), summing to 91 s.", "r²SCAN+rVV10 single point with band energies, 2 runs (64 atoms, 24 k-points): 17 s (bands at 22 k-points) and 28 s (bands at 62 k-points) on 16 vCPUs (AMD EPYC).", "Together these used 49 vCPU-minutes."]}}